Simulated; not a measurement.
{"formula": "Ag2NiO2", "space_group": "C2/m", "property": "band gap", "method": {"name": "HSE06, without phonons or spin–orbit coupling", "program": "dft", "known_error": "In our tests HSE06 left no gap in two magnets that are measured to have one of about 1 eV or more."}, "notes": ["The calculation keeps the crystal's symmetry, so it could miss a gap that needs orbitals or charges to order, or atoms to pair.", "The remaining notes are on the crystal's structure and ground state.", "A real form can lie above another if it is made at high pressure or temperature. DFT can also misrank two forms, as r²SCAN puts rutile above anatase, and hcp Co above bcc.", "Without a U, r²SCAN can turn an insulating oxide or halide with moments into a metal.", "r²SCAN can give a metal moments that are too large, or that the real one lacks, and can choose the wrong order."], "caution": "The crystal's structure or ground state is in some doubt; see the notes after the results.", "values": {"band_gap_eV": 0.0}, "measured": ["Measured: band gap 0 eV (a metal, no gap)."], "structure": {"cell": {"a": 4.991, "b": 2.917, "c": 8.213, "beta": 93.36}, "sites": [["Ag", "4i", 0.1886, 0, 0.6397], ["Ni", "2a", 0, 0, 0], ["O", "4i", 0.3316, 0, 0.1233]], "relaxed_in": "r²SCAN", "starting_structure": "a measured one from the Crystallography Open Database"}, "ground_state": {"method": "r²SCAN", "program": "dft", "energy_above_hull_meV_per_atom": 34, "band_gap_eV": 0.0, "magnetic_order": "antiferromagnetic", "kind_of_order_is_decided_in_this_method": false}, "notes_on_the_results": {"notes": ["The remaining notes are on the crystal's structure and ground state.", "The crystal's relaxation began in space group R-3m with 5 atoms in the primitive cell, and didn't keep that symmetry.", "Another structure of this formula, in space group C2/m too, with much the same sites but 5% larger in volume, lies 25 meV per atom below the crystal.", "The magnetic order is undecided, since the lowest states are too close to rank with confidence."]}, "run_times": {"this_property": ["HSE06 single point with band energies, 2 runs (10 atoms, 120 k-points, bands at 6 k-points, spin-polarised): 2.5 to 2.9 min each on 16 vCPUs (AMD EPYC).", "PBEsol+U single point, 2 runs (10 atoms, 25 k-points, spin-polarised): 5 s each on 4 vCPUs (AMD EPYC).", "PBEsol+U search for the lowest filling of the orbitals (10 atoms, 25 k-points, spin-polarised, light settings): 3 s on 4 vCPUs (AMD EPYC).", "Together these used 86 vCPU-minutes."]}}